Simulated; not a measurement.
{"material": "amorphous C₉₅Si₅ at 3.450 g/cm³", "nominal_atomic_percent": {"C": 95.0, "Si": 5.0}, "how_its_cells_were_made": "Learned potentials (NEPs) cooled 6 melts of about 100 atoms (starting temperature 6000 to 6200 K) at 13 to 210 K/ps, at the stated density. Of several coolings of each, the amorphous one of lowest energy was annealed by the learned potential PET-MAD. The amorphous ones were 6 from NEP89. VASP, in r²SCAN+rVV10 without spin, then relaxed each glass's atoms at 0 K. Springs hindered gas molecules from forming while it was hot. The density is an input. So fast a quench leaves far more dangling bonds than a real film has, and the composition may really crystallise or unmix.", "cell": "Number 3 of 6. One cell's values scatter about the glass's.", "atoms_in_the_cell": {"C": 95, "Si": 5}, "structure": {"method": "A learned potential's quench, last relaxed in r²SCAN+rVV10 by our DFT code.", "cubic_cell_side_angstrom": 8.512, "positions_angstrom": {"C": [[5.62, 1.78, 6.56], [3.2, 1.77, 6.57], [1.05, 1.68, 3.66], [6.67, 0.53, 1.61], [0.44, 7.86, 3.97], [2.08, 1.49, 2.57], [4.97, 6.39, 4.85], [1.43, 4.2, 3.33], [2.13, 2.18, 7.46], [3.29, 2.37, 2.8], [6.89, 5.06, 4.77], [5.88, 3.41, 1.84], [6.86, 3.88, 6.75], [2.53, 5.05, 8.15], [8.02, 0.97, 2.02], [1.0, 0.44, 5.91], [5.26, 7.56, 0.44], [4.25, 5.21, 2.78], [6.36, 4.79, 1.6], [0.34, 3.57, 8.2], [6.54, 7.62, 1.39], [6.21, 1.41, 0.46], [2.53, 7.27, 5.24], [2.89, 1.84, 5.18], [0.02, 8.29, 8.4], [8.01, 2.49, 1.74], [6.25, 6.78, 2.74], [7.78, 7.19, 0.68], [1.51, 1.68, 1.18], [0.97, 4.96, 8.38], [5.55, 4.76, 6.7], [7.75, 2.05, 5.49], [5.27, 5.04, 8.17], [3.11, 0.22, 0.01], [3.78, 2.45, 4.21], [4.48, 8.14, 6.5], [5.65, 7.49, 3.97], [0.46, 6.68, 1.75], [0.82, 2.7, 7.02], [0.12, 7.72, 5.41], [4.65, 6.19, 0.53], [2.26, 7.45, 0.35], [3.77, 8.26, 2.31], [5.59, 7.92, 7.54], [1.78, 1.01, 4.77], [6.16, 1.73, 3.67], [0.19, 3.24, 5.35], [3.28, 0.26, 7.04], [0.62, 3.12, 3.92], [6.04, 3.73, 4.56], [1.35, 4.14, 1.87], [1.47, 7.81, 1.58], [6.46, 8.48, 5.05], [7.31, 3.71, 8.2], [5.29, 5.81, 1.99], [7.36, 7.95, 6.12], [7.93, 4.48, 5.71], [6.29, 0.86, 7.64], [7.67, 4.78, 2.32], [6.43, 3.1, 3.29], [4.17, 8.43, 0.99], [7.47, 6.23, 8.08], [2.39, 1.52, 0.12], [5.71, 0.95, 2.6], [0.26, 6.56, 3.26], [4.76, 1.25, 4.35], [3.12, 6.18, 0.43], [5.23, 0.66, 5.61], [6.68, 4.99, 0.16], [0.04, 1.41, 6.58], [6.84, 2.71, 0.8], [1.2, 7.43, 7.8], [4.38, 2.61, 6.94], [3.93, 6.95, 5.76], [1.99, 8.08, 6.57], [7.26, 1.11, 4.4], [4.53, 3.8, 4.71], [4.8, 0.05, 3.33], [2.04, 5.83, 5.03], [6.02, 5.87, 5.81], [0.43, 6.08, 7.63], [6.62, 6.91, 6.89], [7.4, 5.85, 3.36], [1.99, 8.16, 4.1], [6.53, 2.75, 5.89], [0.56, 5.23, 1.37], [2.39, 8.42, 2.66], [7.7, 0.46, 7.3], [8.38, 0.71, 3.46], [0.74, 2.95, 1.09], [7.85, 3.37, 2.94], [1.34, 5.52, 3.82], [4.39, 5.18, 4.09], [0.59, 0.48, 1.1], [4.37, 3.94, 6.16]], "Si": [[3.12, 4.03, 2.06], [3.11, 5.28, 6.39], [0.46, 5.94, 5.9], [4.65, 2.02, 1.55], [3.94, 3.65, 8.45]]}}, "density": {"method": "It's an input.", "g_per_cm3": 3.45}, "pressure": {"method": "The static pressure at that density, in r²SCAN+rVV10 by our DFT code.", "known_error": "It was within 1.5 GPa of VASP's in 19 films. It depends on the quench, and isn't a prediction of a deposited film's stress.", "caution": "Some of these results are doubtful; see the notes after them.", "gpa": 23.3, "notes_on_the_results": {"caution": ["At this density the quenched network is strongly compressed, so the values below aren't those of a film that is free of stress."]}}, "thermal_conductivity": {"method": "Calculated by the harmonic theory of Allen and Feldman, in r²SCAN+rVV10 without spin, by our plane-wave PAW DFT code. That relaxed the cell's atoms again at its volume, to 0.003 eV/Å, and found its force constants by perturbation theory, at 500 eV and the k-point (¼, ¼, ¼). They were interpolated to 4×4×4 wavevectors. The long-ranged forces of the Born charges are left out in this cell, where the filled and empty levels at that k-point, which may be a defect's, lie within 0.5 eV, and the levels there are smeared by 0.05 eV. A mode's diffusivity sums its couplings to the others by the heat flux, and we gave that sum's delta function a Gaussian's standard deviation of 3.1 meV, which is four spacings of the lower half of the modes. The modes have Bose–Einstein statistics, and the structure is frozen at every temperature. Anharmonicity, the long free paths of sound waves, any electrons' heat and a film's interfaces are left out.", "known_error": "It failed its check, and can read far too low. For 17 films of silicon nitride, silicon and carbon at room temperature, it gave a median 0.7 of the measured value, and 0.4 to 1.0 for eight in ten. It told them apart no better than one constant does. Hydrogenated silicon came out at a third of the measured value, and a bulk diamond-like carbon at under a tenth. Three carbon films read 0.8 to 1.5 at room temperature, and 0.4 to 0.9 at 100 K.", "cautions": ["Some of these results are doubtful; see the notes after them."], "at_300_k_w_per_m_k": 2.08, "along_x_y_and_z_at_300_k_w_per_m_k": [1.97, 2.07, 2.21], "by_temperature_w_per_m_k": {"100 K": 0.397, "150 K": 0.804, "200 K": 1.26, "250 K": 1.69, "300 K": 2.08, "400 K": 2.69, "500 K": 3.1, "600 K": 3.38}, "notes_on_the_results": {"cautions": ["In this cell, halving or doubling the Gaussian changes the value at 300 K by 14%.", "In this cell, halving or doubling the Gaussian changes the value at 100 K by 45%."]}}, "run_times": ["r²SCAN+rVV10 relaxation, perturbation theory and Allen–Feldman sums in our DFT code (100 atoms): 194 s on 16 vCPUs (AMD EPYC)."]}